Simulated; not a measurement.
{"property": "energy of a planar fault", "host": "ZnO", "host_structure": "wurtzite", "fault": "inversion domain boundary of the type IDB* on (1 0 -1 0)", "condition": "+2% of biaxial strain", "series": ["The inversion domain boundary of the type IDB* on (1 0 -1 0) in wurtzite ZnO, by biaxial strain"], "definition": "The energy is the excess over the perfect crystal, for each unit of the fault's area. The two elements change places across the boundary, and one side is shifted by c/2, so that as built no like atoms bond. The strain lies in the fault's plane, and the crystal is free along the normal.", "method": "r²SCAN, with plane waves and PAW, in a periodic cell of 88 atoms with no vacuum, and two boundaries in its 60 Å. Its structure was searched for in the unstrained neutral crystal. The learned potential PET-MAD relaxed 4 shaken starts, and 4 in cells doubled in the plane. r²SCAN relaxed the ideal structure, the potential's lowest and a shake of the best, with the atoms and the cell's third vector free. No atom was added or removed. The best was then shaken and relaxed again with the biaxial strain, so a quite different form that this favours would be missed. The plane waves faded out smoothly about a cutoff of 540 eV, with Gaussian smearing of 0.01 eV, and energies are taken to zero width. It was relaxed on 8×5×1 k-points, and its energy is on 14×9×1. The DFT code's search for lower electronic states ran on each final structure, and included magnetic ones. HSE06, PBEsol and LDA repeated it as single points on r²SCAN's structures, at 510, 510 and 510 eV. The structures were scaled by 0.999 for PBEsol and 0.986 for LDA, which brings the pure host to that functional's own volume. HSE06 took the coarser mesh, and its energies add r²SCAN's change from that to the finer one. TASK gave band edges alone. There is no spin–orbit coupling, and no vibration or temperature. Neighbours are listed out to 2.40 Å, or to 1.22 times the nearest one's distance if that is more.", "known_errors": "Boundaries of this sort haven't been checked against measurements. Cells half as long again moved 14 faults' energies by 1.2 mJ/m² (0.5%) on average, and at most by 9 (2.5%). A search with about three times the starts changed none of 19 boundaries drawn at random. The effect of strain or of carriers hasn't been checked against measurements.", "fault_energy_mJ_per_m2": {"r2SCAN": 125, "HSE06": 106, "PBEsol": 121, "LDA": 145}, "agreement": "The methods agree on the sign. They span 39, or 31% of their mean size.", "band_edges": {"about": "These are one-electron levels of the repeated cell, with no exciton. Each shift is from the perfect crystal's edge, aligned by the atoms' potentials midway between faults, and a narrowing over the gap means that the bands overlap. r²SCAN looked for the edges at the crystal's valleys and along lines of the plane's zone, and the other functionals took its best k-points, which are in the cell's first two reciprocal vectors. A share is a level's within 4 Å of a fault's middle, where 27% of the atoms lie. A level that the fault binds weakly or repels depends on the faults' spacing. A shift away from the gap comes from the repetition, and a lone fault has none. Against 12 measured falls of an exciton's energy at stacking faults, HSE06's narrowing had a median error of 23% (0.03 eV). It was within 15% for six of seven faults in 4H-SiC and 78% too large for the (4,1) fault, and 31 to 52% too small in GaN, ZnO and GaAs. Other boundaries' levels weren't checked. Cells half as long again moved five narrowings by 0.02 eV (14%) on average, and more than doubled 3C-SiC's, which is polar.", "HSE06": {"perfect_gap_eV": 2.425, "narrowing_eV": -0.009, "last_filled_level": {"shift_eV": 0.006, "share_near_a_fault": 0.33, "k_in_the_plane": [0.0, 0.0]}, "first_empty_level": {"shift_eV": 0.016, "share_near_a_fault": 0.24, "k_in_the_plane": [0.0, 0.0]}}, "r2SCAN": {"perfect_gap_eV": 1.16, "narrowing_eV": -0.01, "last_filled_level": {"shift_eV": 0.004, "share_near_a_fault": 0.32, "k_in_the_plane": [0.0, 0.0]}, "first_empty_level": {"shift_eV": 0.014, "share_near_a_fault": 0.25, "k_in_the_plane": [0.0, 0.0]}}, "TASK": {"perfect_gap_eV": 2.138, "narrowing_eV": -0.011, "last_filled_level": {"shift_eV": 0.008, "share_near_a_fault": 0.34, "k_in_the_plane": [0.0, 0.0]}, "first_empty_level": {"shift_eV": 0.018, "share_near_a_fault": 0.24, "k_in_the_plane": [0.0, 0.0]}}, "agreement_on_the_narrowing": "A method is within 0.01 of zero, so the sign is unsure. They span 0.002, or 20% of their mean size."}, "at_the_fault_r2SCAN": {"energy_for_each_cell_of_the_plane_meV": 136.5, "area_of_that_cell_ang2": 17.54, "on_the_coarser_mesh_mJ_per_m2": 125, "expansion_along_the_normal_ang": 0.054, "nearest_inequivalent_atoms": [{"element": "Zn", "height_ang": -4.58, "neighbours_ang": "3 O at 1.981, 1 O at 1.992", "bader_charge_e": 1.29}, {"element": "O", "height_ang": -4.56, "neighbours_ang": "3 Zn at 1.981, 1 Zn at 1.992", "bader_charge_e": -1.29}, {"element": "O", "height_ang": -3.71, "neighbours_ang": "2 Zn at 1.980, 2 Zn at 1.989", "bader_charge_e": -1.29}, {"element": "Zn", "height_ang": -3.7, "neighbours_ang": "2 O at 1.980, 2 O at 1.988", "bader_charge_e": 1.29}, {"element": "Zn", "height_ang": -1.83, "neighbours_ang": "2 O at 1.962, 2 O at 1.990", "bader_charge_e": 1.29}, {"element": "O", "height_ang": -1.83, "neighbours_ang": "2 Zn at 1.961, 2 Zn at 1.990", "bader_charge_e": -1.29}, {"element": "Zn", "height_ang": -0.99, "neighbours_ang": "2 O at 1.961, 1 O at 1.977, 1 O at 2.035", "bader_charge_e": 1.29}, {"element": "O", "height_ang": -0.99, "neighbours_ang": "2 Zn at 1.962, 1 Zn at 1.977, 1 Zn at 2.035", "bader_charge_e": -1.29}]}, "perfect_crystal_r2SCAN": {"space_group": "P6_3mc (186)", "unstrained_cell_to_which_the_indices_refer": {"a_ang": 3.236, "b_ang": 3.236, "c_ang": 5.212, "alpha": 90.0, "beta": 90.0, "gamma": 120.0}, "bulk_modulus_at_fixed_shape_and_sites_GPa": 150, "unstrained_gap_eV": 1.26, "stress_xx_yy_zz_GPa_tension_positive": [3.5, 4.3, 0.0], "atoms": [{"element": "Zn", "neighbours_ang": "3 O at 1.982, 1 O at 1.991", "bader_charge_e": 1.29}, {"element": "O", "neighbours_ang": "3 Zn at 1.982, 1 Zn at 1.991", "bader_charge_e": -1.29}]}, "structure_r2SCAN": {"space_group": "Pnnm (58)", "cell_ang": [[3.3, 0.0, 0.0], [0.0, 5.316, 0.0], [0.0, 0.0, 60.356]], "atoms_ang": ["Zn 0.000 -0.030 0.873", "O 0.000 3.295 0.886", "Zn 1.651 2.628 1.759", "O 1.651 0.637 1.746", "Zn 1.651 -0.030 3.612", "O 1.651 3.295 3.625", "Zn 0.000 2.628 4.498", "O 0.000 0.637 4.485", "Zn 0.000 -0.030 6.351", "O 0.000 3.295 6.364", "Zn 1.651 2.627 7.235", "O 1.651 0.637 7.223", "Zn 1.651 -0.029 9.091", "O 1.651 3.295 9.102", "Zn 0.000 2.623 9.966", "O 0.000 0.636 9.959", "Zn 0.000 -0.024 11.837", "O 0.000 3.301 11.836", "Zn 1.651 2.658 12.678", "O 1.651 0.623 12.677", "O 1.651 2.686 14.656", "Zn 1.651 0.651 14.655", "O 0.000 0.008 15.497", "Zn 0.000 3.333 15.496", "O 0.000 2.673 17.374", "Zn 0.000 0.686 17.367", "O 1.651 0.014 18.231", "Zn 1.651 3.338 18.242", "O 1.651 2.672 20.110", "Zn 1.651 0.682 20.098", "O 0.000 0.014 20.970", "Zn 0.000 3.339 20.982", "O 0.000 2.672 22.849", "Zn 0.000 0.681 22.835", "O 1.651 0.014 23.708", "Zn 1.651 3.339 23.721", "O 1.651 2.672 25.587", "Zn 1.651 0.681 25.574", "O 0.000 0.014 26.447", "Zn 0.000 3.339 26.460", "O 0.000 2.672 28.326", "Zn 0.000 0.681 28.312", "O 1.651 0.014 29.185", "Zn 1.651 3.339 29.199", "O 1.651 2.672 31.064", "Zn 1.651 0.681 31.051", "O 0.000 0.014 31.924", "Zn 0.000 3.339 31.937", "O 0.000 2.672 33.803", "Zn 0.000 0.681 33.790", "O 1.651 0.014 34.663", "Zn 1.651 3.339 34.676", "O 1.651 2.672 36.542", "Zn 1.651 0.681 36.529", "O 0.000 0.015 37.401", "Zn 0.000 3.340 37.413", "O 0.000 2.672 39.280", "Zn 0.000 0.680 39.269", "O 1.651 0.015 40.137", "Zn 1.651 3.344 40.144", "O 1.651 2.666 42.014", "Zn 1.651 0.675 42.015", "O 0.000 0.028 42.856", "Zn 0.000 3.309 42.856", "Zn 0.000 0.000 44.833", "O 0.000 3.281 44.834", "Zn 1.651 2.634 45.674", "O 1.651 0.643 45.675", "Zn 1.651 -0.035 47.545", "O 1.651 3.294 47.552", "Zn 0.000 2.629 48.420", "O 0.000 0.637 48.409", "Zn 0.000 -0.031 50.276", "O 0.000 3.294 50.288", "Zn 1.651 2.628 51.161", "O 1.651 0.637 51.148", "Zn 1.651 -0.030 53.014", "O 1.651 3.295 53.027", "Zn 0.000 2.628 53.899", "O 0.000 0.637 53.886", "Zn 0.000 -0.030 55.752", "O 0.000 3.295 55.765", "Zn 1.651 2.628 56.638", "O 1.651 0.637 56.625", "Zn 1.651 -0.030 58.491", "O 1.651 3.295 58.504", "Zn 0.000 2.628 59.377", "O 0.000 0.637 59.363"]}, "run_times": ["r²SCAN relaxation of the perfect crystal, in the DFT code (4 atoms): 13 s on 8 vCPUs (AMD EPYC).", "a search of a boundary's structures on the learned potential PET-MAD (88 atoms): 73 s on 16 vCPUs (AMD EPYC).", "r²SCAN relaxation of a fault, with single points of it and of the perfect crystal, in the DFT code (88 atoms): 1,160 s on 16 vCPUs (AMD EPYC).", "r²SCAN relaxation of a fault under its strain or carriers, with single points of it and of the perfect crystal, in the DFT code (88 atoms): 1,719 s on 16 vCPUs (Intel Xeon).", "HSE06 single points on r²SCAN's structures, in the DFT code (88 atoms): 2,724 s on 32 vCPUs (Intel Xeon).", "PBEsol search for the perfect crystal's volume, in the DFT code (4 atoms): 4 s on 8 vCPUs (AMD EPYC).", "PBEsol single points on r²SCAN's structures, in the DFT code (88 atoms): 81 s on 32 vCPUs (AMD EPYC).", "PBEsol single points on r²SCAN's structures, in the DFT code (88 atoms): 213 s on 16 vCPUs (AMD EPYC).", "LDA search for the perfect crystal's volume, in the DFT code (4 atoms): 6 s on 8 vCPUs (AMD EPYC).", "LDA single points on r²SCAN's structures, in the DFT code (88 atoms): 100 s on 32 vCPUs (Intel Xeon).", "LDA single points on r²SCAN's structures, in the DFT code (88 atoms): 415 s on 16 vCPUs (Intel Xeon).", "TASK single points on r²SCAN's structures, in the DFT code, 2 runs (88 atoms): 804 to 1,112 s each on 16 vCPUs (Intel Xeon)."]}